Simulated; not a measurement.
{"formula": "VRh5Zn4", "space_group": "P4/mmm", "property": "electric field gradients and quadrupole couplings", "method": {"name": "r²SCAN", "program": "dft", "known_error": "In our tests on 74 crystals, none a known magnet or with a U, 83 quadrupole couplings lay typically 10% from the measured ones, but small ones can be far off, and in four salts with nearly degenerate d orbitals Fe's Mössbauer splittings were mostly 1.6 to 3 times too large."}, "notes": ["The gradients are for atoms at rest. Vzz is the tensor's principal value of largest size. A coupling is the size of eQVzz/h, for the isotope's tabulated quadrupole moment Q (Stone, IAEA, INDC(NDS)-0833, 2021). A site's number counts its element's sites in the structure's order.", "The gradients are those of the magnetic state, whose order, uneven filling of the orbitals or slight distortion can give a site a gradient or an asymmetry that the structure's symmetry forbids. Where it makes a site's atoms differ, the largest is given. An NQR line leaves out the hyperfine field of that order, which would split it.", "The remaining notes are on the crystal's structure and ground state.", "r²SCAN can give a metal moments that are too large, or that the real one lacks, and can choose the wrong order."], "caution": "The crystal's structure or ground state is in some doubt; see the notes after the results.", "structure": {"cell": {"a": 2.991, "c": 14.919}, "sites": [["V", "1a", 0, 0, 0], ["Rh", "1d", 0.5, 0.5, 0.5], ["Rh", "2h", 0.5, 0.5, 0.0981], ["Rh", "2h", 0.5, 0.5, 0.3001], ["Zn", "2g", 0, 0, 0.2038], ["Zn", "2g", 0, 0, 0.4009]], "relaxed_in": "r²SCAN", "starting_structure": "a calculated one from the Open Quantum Materials Database"}, "values": {"sites": {"V": {"Vzz_1e21_V_per_m2": 2.45, "asymmetry": 0.0, "Vzz_axis": "along c", "isotope": "51V", "quadrupole_coupling_size_MHz": 3.08, "highest_NQR_line_MHz": 0.661}, "Rh1": {"Vzz_1e21_V_per_m2": 0.35, "asymmetry": 0.0}, "Rh2": {"Vzz_1e21_V_per_m2": -3.13, "asymmetry": 0.0}, "Rh3": {"Vzz_1e21_V_per_m2": 1.08, "asymmetry": 0.0}, "Zn1": {"Vzz_1e21_V_per_m2": 0.06, "asymmetry": 0.0, "isotope": "67Zn", "quadrupole_coupling_size_MHz": 0.178, "highest_NQR_line_MHz": 0.053}, "Zn2": {"Vzz_1e21_V_per_m2": -0.06, "asymmetry": 0.0, "isotope": "67Zn", "quadrupole_coupling_size_MHz": 0.188, "highest_NQR_line_MHz": 0.056}}}, "ground_state": {"method": "r²SCAN", "program": "dft", "energy_above_hull_meV_per_atom": 41, "magnetic_order": "ferromagnetic", "kind_of_order_is_decided_in_this_method": false}, "notes_on_the_results": {"notes": ["By Löwdin's projections, V's d orbitals hold 3.76 electrons, and dxy + dx²−y² − (dxz + dyz)/2 − dz² is +0.13, with z along the axis of Vzz. These counts move charge from anions to cations, so they compare only between sites with like neighbours, and to about 0.03 electron. A positive imbalance makes Vzz more positive, but uneven p orbitals, which aren't counted, often outweigh it.", "At Rh1, Rh2, Rh3, Zn1 and Zn2, a coarser mesh of k-points may change the gradient by up to a quarter, or by 0.04 × 10²¹ V/m² where it is small.", "The remaining notes are on the crystal's structure and ground state.", "The magnetic order is undecided, since the lowest states are too close to rank with confidence."]}, "run_times": {"this_property": ["r²SCAN single point with electric field gradients, 2 runs (10 atoms, spin-polarised): 52 s (1,350 k-points) and 64 s (2,888 k-points) on 16 vCPUs (AMD EPYC).", "r²SCAN single point (10 atoms, 1,152 k-points, spin-polarised): 42 s on 16 vCPUs (AMD EPYC).", "Together these used 42 vCPU-minutes."]}}